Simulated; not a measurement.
{"formula": "Ta4AuAlC2", "space_group": "P-6m2", "property": "orbital make-up of the electronic states", "method": {"name": "r²SCAN, with Löwdin's projections of the states", "program": "our DFT code", "known_error": "In our tests on 61 crystals, our DFT code and VASP agreed within 0.05 eV on a centre and 1 point on a share nine times in ten, but another choice of orbitals often changes a share by 10 to 60% of itself, and typically moves a centre by 0.1 eV, or by 0.3 for an early metal's d and 0.7 for a metal's p."}, "notes": ["Our DFT code projects the states on free atoms' orbitals, made orthogonal by Löwdin's method, and our own script averages over energy, so counts and shares are approximate.", "A shell's centre is the mean energy of the middle 80% of its filled states, over all its element's atoms, and its marks are the means around their 10% and 90% points. Its count includes its share of the bonds, so a formally empty shell has one too.", "Energies are from the Fermi level, and states are counted down to −12 eV, or −17 for Ta 5d, Al 3p and C 2p. A shell may have gaps between its marks, so its centre is a mean and needn't be a level. Weight in a distant band can pull a mark far out, and the centre too.", "Densities of states are of both spins, and are converged to about 5%, except beside narrow peaks and in dips. Those at the Fermi level are averaged over about 0.1 eV, so beside a steep edge they take in its tail.", "The rest of the states lies in shells that aren't named, such as most elements' outer s, or in no orbital, as between the atoms. Most metals' empty p shells aren't projected on, so their neighbours' counts and shares take in part of that weight.", "These states are calculated without spin–orbit coupling, which would split Au 5d and Ta 5d."], "values": {"filled_shells": {"Ta 5d": {"electrons_per_atom": 3.9, "centre_eV": -3.67, "lower_mark_eV": -8.5, "upper_mark_eV": -0.8}, "Au 5d": {"electrons_per_atom": 9.5, "centre_eV": -5.11, "lower_mark_eV": -6.4, "upper_mark_eV": -3.2}, "Al 3p": {"electrons_per_atom": 2.2, "centre_eV": -3.57, "lower_mark_eV": -7.4, "upper_mark_eV": -1.7}, "C 2p": {"electrons_per_atom": 3.3, "centre_eV": -5.38, "lower_mark_eV": -7.3, "upper_mark_eV": -3.6}}, "states_at_the_fermi_level_per_eV_per_atom": 0.33, "mean_states_per_eV_per_atom_in_ranges_from_the_fermi_level": {"−1.5 to 0 eV": 0.37, "−0.3 to 0 eV": 0.31, "0 to 0.3 eV": 0.34, "0 to 1.5 eV": 0.49}, "shares_at_the_fermi_level_percent": {"Ta 5d": 81, "Au 5d": 5, "C 2p": 4, "Al 3p": 3, "the rest": 7}, "states_at_the_fermi_level_per_eV_per_atom_of_its_element": {"Ta 5d": 0.53, "Au 5d": 0.13, "Al 3p": 0.08, "C 2p": 0.048}}, "structure": {"cell": {"a": 3.12, "c": 13.8}, "sites": [["Ta", "2g", 0, 0, 0.3386], ["Ta", "2h", "1/3", "2/3", 0.1628], ["Au", "1a", 0, 0, 0], ["Al", "1d", "1/3", "2/3", 0.5], ["C", "2i", "2/3", "1/3", 0.2491]], "relaxed_in": "r²SCAN", "starting_structure": "a calculated one from the Open Quantum Materials Database"}, "ground_state": {"method": "r²SCAN", "program": "our DFT code", "energy_above_hull_meV_per_atom": 86, "magnetic_order": "none"}, "notes_on_the_results": {"notes": ["Within 1.5 eV of the Fermi level the density of states, per eV and atom and averaged over about 0.1 eV, is highest (0.69) at +0.85 eV. Within 1.5 eV of the Fermi level it is lowest (0.24) at −0.75 eV."]}, "run_times": {"this_property": ["Our DFT code, r²SCAN single point with density of states (8 atoms, 507 k-points, 2,880-point k-mesh for the density of states): 33 s on 4 vCPUs (AMD EPYC)."]}}